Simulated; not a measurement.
{"material": "amorphous Zr₀.₈Ca₀.₂O₁.₈ on GaN", "family": "amorphous insulators on GaN and silicon carbide", "design": {"channel": "GaN", "host": "Zr", "guest": "Ca", "share": 0.2, "nitrogen": 0}, "what": "band alignment of amorphous Zr₀.₈Ca₀.₂O₁.₈ on GaN(0001)", "method": "The line-up is the mean of 10 stacks in r²SCAN, and the insulator's edges are the median of 6 vibrating cells in dielectric-dependent PBE0. All were quenched with the learned potential PET-MAD. The channel's edges are HSE06's, with spin–orbit coupling. The code is our DFT code, but for the channel's lattice and spin–orbit shift and the permittivity, which are VASP's. The interfaces are abrupt, with no interlayer. A stack has a gap if r²SCAN gives it over 0.3 eV at its one k-point. The others are averaged in, and the barriers are unsound if they are the majority. The optical permittivity is from r²SCAN in VASP.", "check_against_measurements": {"summary": "Barriers for holes were compared with 18 photoemission values from three groups, mostly of simple oxides on GaN. A change of insulator within one group's values was 0.63 eV off, against 1.03 eV for predicting no change, but among the metal oxides alone it was hardly better than predicting no change. Barriers for electrons failed the same check (1.6 eV off, no better than no change), and oxynitrides, the interface's own dipole and the other properties are unchecked.", "properties": {"barrier for holes": {"bar": "missed, with an error in a change of 0.63 eV, where 0.5 was allowed and predicting no change gives 1.03", "least_change_taken_as_resolved": "0.65 eV"}}, "failed": {"barrier for electrons": "an error in a change of 1.63 eV, against a bar of 0.50 and 1.60 for predicting no change"}}, "known_limit": "Against 12 measured cases on GaN and SiC, ten of this method's conduction edges were within about 0.8 eV, as often high as low. MgO's was about 3 eV too low, and that of an oxide of Al and Ti 1.5 eV too high. So a change in the barrier for electrons between insulators was no better than predicting none.", "caveats": ["By our own rule, a cell is partly crystallised if its cations' strongest Bragg peak is over half a perfect crystal's. Glassy ones have 0.15 to 0.4 of it, and some lie between.", "The hybrid's gaps of these glasses can miss those of real films by about 2 eV either way. Silica's is 9.9 eV against a measured 8.9 (Afanas'ev and Stesmans, 2000), and MgO's barriers on GaN are 2.3 eV for holes and 0.1 for electrons, against a measured 1.2 and 2.8 (Supardan and colleagues, 2019)."], "against_photoemission": "This very pair wasn't compared. In the check's ZrO₂ on GaN, the insulator's conduction edge over the channel's valence edge is 0.32 eV below one group's measured value, and the barrier for holes is 0.75 eV above one group's measured value. This design may miss by another amount.", "percent_of_stacks_with_a_gap": 100.0, "channel_gap_ev": 3.154, "values": {"electron_barrier_ev": 1.526, "hole_barrier_ev": 1.137, "insulator_gap_ev": 5.817, "density_g_cm3": 4.747, "optical_permittivity": 4.11}, "standard_errors_of_sampling": {"electron_barrier_ev": 0.102, "hole_barrier_ev": 0.09, "insulator_gap_ev": 0.085, "density_g_cm3": 0.04, "optical_permittivity": 0.037}, "partly_crystallised_but_counted_with_the_rest": {"stacks": "2 of 10", "cells_of_the_glass": "0 of 6"}, "definitions": "The barrier for holes is the channel's valence edge less the insulator's, and that for electrons is the insulator's conduction edge less the channel's. By our own rule, the glass's valence edge passes over one filled level for every 20 anions, which in oxides usually puts it 0.2 to 0.7 eV under the highest, and with nitrogen can put it further. Its conduction edge passes over up to as many empty levels that are spread over fewer than ten atoms.", "run_times": ["r²SCAN and HSE06 on the channel's crystal in our DFT code (4 atoms): 11 s on 16 vCPUs (Intel Xeon).", "melt, quench and vibrations of the glass with PET-MAD, 6 runs (98 atoms): 1,842 to 2,009 s each on 4 vCPUs (AMD EPYC).", "r²SCAN relaxation of the glass in our DFT code, 6 runs (98 atoms): 168 to 707 s each on 16 vCPUs (AMD EPYC, Intel Xeon).", "levels of the glass in our DFT code, once with HSE06 and twice with dielectric-dependent PBE0, 6 runs (98 atoms): 200 to 255 s each on 16 vCPUs (AMD EPYC).", "melt and quench of the insulator on the channel with PET-MAD, 10 runs (289 atoms): 650 to 1,430 s each on 16 vCPUs (AMD EPYC, Intel Xeon).", "r²SCAN relaxation of the stack in our DFT code, 10 runs (379 atoms): 449 to 1,597 s each on 16 vCPUs (AMD EPYC, Intel Xeon)."]}